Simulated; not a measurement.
{"material": "K(110) on Nb-ended NbB₂(0001) (aluminium diboride structure)", "family": "metal films on borides", "design": {"metal": "K(110)", "substrate": "NbB2(0001):Nb"}, "interface": "K(110) on Nb-ended NbB₂(0001) (aluminium diboride structure)", "metal_structure": "bcc", "model": "A clean film on a clean face, at 0 K. It is strained to a common cell with at least six of its atoms to a layer, and never to a smaller one or a multiple of that, even where the two lattices match, so it usually meets the face at many different sites. The work of adhesion is the work to part them, or twice the metal's surface energy if that is less. The contact angle follows from it by the Young–Dupré equation.", "method": "r²SCAN+rVV10 with PAW at 450 eV, in the DFT code. The learned potential PET-MAD searched for the face's reconstruction and the film's placing, and DFT relaxed the lowest that it found, with the ceramic's lower half held and the film's outer layers rigid. There is no dipole correction. Each material's crystal and surface energy, and an insulator's band edges, were calculated once beforehand, and aren't among this design's timed runs.", "check_against_measurements": {"summary": "The work of adhesion was compared with published wetting, mostly read at second hand (Samsonov 1973, Passerone 2006 and 2007, and others). Nearly all is of liquid drops, whose works were divided by 0.78, the median ratio of the liquids' measured tensions to the calculated surface energies. On 18 pairs, changes were 1.21 J/m² off, against 1.36 for predicting none. All 18 were calculated to wet fully, though 13 were measured at over 90°, perhaps on oxidised faces. Each value is then twice the metal's surface energy, whatever the substrate. With one disputed pair, Cu on TiB₂, the method is no better than predicting no change. The height is unchecked. Those pairs are all on TiB₂, ZrB₂ and HfB₂, so the other borides are unchecked, as are films of Sb, Bi and compounds.", "properties": {"work of adhesion": {"bar": "missed, with an error in a change of 1.21 J/m² where at most 0.45 was allowed, and 55% of signs right where 80% were needed", "least_change_taken_as_resolved": "1.3 J/m²"}}}, "work_of_adhesion_J_per_m2": 0.26, "work_to_part_J_per_m2": 1.09, "work_to_part_before_sides_relax_J_per_m2": 1.11, "work_to_part_by_PET_MAD_J_per_m2": 0.5, "given_back_as_sides_relax_J_per_m2": {"film": 0.01, "ceramic": 0.0}, "contact_angle_degrees": 0, "metal_surface_energy_J_per_m2": 0.13, "ceramic_surface_energy_mean_of_both_faces_J_per_m2": 3.32, "first_layer_above_highest_ceramic_atom_angstrom": 3.22, "first_layer_to_nearest_ceramic_atom": {"K–B": {"least_angstrom": 4.75, "mean_angstrom": 4.85, "film_atoms": 6, "film_atoms_near_the_least": 6, "near_means_within_angstrom": 0.35}, "K–Nb": {"least_angstrom": 3.27, "mean_angstrom": 3.47, "film_atoms": 6, "film_atoms_near_the_least": 6, "near_means_within_angstrom": 0.35}}, "in_the_top_angstrom_of_a_cell_of_the_bare_face": "1 Nb", "area_angstrom2": 124.8, "film_principal_strains": [0.0336, 0.0127], "angle_as_laid_between_film_shortest_in_plane_bond_and_face_shortest_repeat_degrees": 0.0, "k_mesh": [3, 2, 1], "structure_relaxed_by_PET_MAD": {"cell_angstrom": [[-9.299, 0.0, 0.0], [4.65, -13.422, 0.0], [0.0, 0.0, 33.782]], "elements": ["B", "B", "B", "B", "B", "B", "B", "B", "B", "B", "B", "B", "B", "B", "B", "B", "B", "B", "B", "B", "B", "B", "B", "B", "B", "B", "B", "B", "B", "B", "Nb", "Nb", "Nb", "Nb", "Nb", "Nb", "Nb", "Nb", "Nb", "Nb", "Nb", "Nb", "Nb", "Nb", "Nb", "B", "B", "B", "B", "B", "B", "B", "B", "B", "B", "B", "B", "B", "B", "B", "B", "B", "B", "B", "B", "B", "B", "B", "B", "B", "B", "B", "B", "B", "B", "Nb", "Nb", "Nb", "Nb", "Nb", "Nb", "Nb", "Nb", "Nb", "Nb", "Nb", "Nb", "Nb", "Nb", "Nb", "B", "B", "B", "B", "B", "B", "B", "B", "B", "B", "B", "B", "B", "B", "B", "B", "B", "B", "B", "B", "B", "B", "B", "B", "B", "B", "B", "B", "B", "B", "Nb", "Nb", "Nb", "Nb", "Nb", "Nb", "Nb", "Nb", "Nb", "Nb", "Nb", "Nb", "Nb", "Nb", "Nb", "K", "K", "K", "K", "K", "K", "K", "K", "K", "K", "K", "K", "K", "K", "K", "K", "K", "K", "K", "K", "K", "K", "K", "K"], "positions_angstrom": [[-3.1, -8.948, 5.5], [-4.65, -6.264, 5.5], [-6.2, -3.58, 5.5], [-7.75, -0.895, 5.5], [-0.0, -8.948, 5.5], [-1.55, -6.264, 5.5], [-3.1, -3.58, 5.5], [-4.65, -0.895, 5.5], [-1.55, -11.633, 5.5], [3.1, -8.948, 5.5], [1.55, -6.264, 5.5], [-0.0, -3.58, 5.5], [-1.55, -0.895, 5.5], [1.55, -11.633, 5.5], [-4.65, -11.633, 5.5], [-1.55, -9.843, 5.5], [-3.1, -7.159, 5.5], [-4.65, -4.474, 5.5], [-6.199, -1.79, 5.5], [1.55, -9.843, 5.5], [0.0, -7.159, 5.5], [-1.55, -4.474, 5.5], [-3.1, -1.79, 5.5], [0.0, -12.528, 5.5], [-4.65, -9.843, 5.5], [-6.199, -7.159, 5.5], [1.55, -4.474, 5.5], [0.0, -1.79, 5.5], [3.1, -12.528, 5.5], [-3.1, -12.528, 5.5], [-3.1, -10.738, 7.157], [-4.65, -8.054, 7.157], [-6.199, -5.369, 7.157], [-7.749, -2.685, 7.157], [0.0, -10.738, 7.157], [-1.55, -8.054, 7.157], [-3.1, -5.369, 7.157], [-4.65, -2.685, 7.157], [-6.199, -0.0, 7.157], [3.1, -10.738, 7.157], [1.55, -8.054, 7.157], [0.0, -5.369, 7.157], [-1.55, -2.685, 7.157], [-3.1, -0.0, 7.157], [0.0, -0.0, 7.157], [-3.1, -8.948, 8.788], [-4.65, -6.264, 8.788], [-6.199, -3.579, 8.788], [-7.749, -0.895, 8.788], [0.0, -8.948, 8.788], [-1.55, -6.264, 8.788], [-3.1, -3.579, 8.788], [-4.65, -0.895, 8.788], [-1.55, -11.633, 8.788], [3.1, -8.948, 8.788], [1.55, -6.264, 8.788], [0.0, -3.579, 8.788], [-1.55, -0.895, 8.788], [1.55, -11.633, 8.788], [-4.65, -11.633, 8.788], [-1.55, -9.843, 8.788], [-3.1, -7.158, 8.788], [-4.65, -4.474, 8.788], [-6.199, -1.79, 8.788], [1.55, -9.843, 8.788], [0.0, -7.158, 8.788], [-1.55, -4.474, 8.788], [-3.1, -1.79, 8.788], [0.0, -12.527, 8.788], [-4.65, -9.843, 8.788], [-6.199, -7.158, 8.788], [1.55, -4.474, 8.788], [0.0, -1.79, 8.788], [3.1, -12.527, 8.788], [-3.1, -12.527, 8.788], [-3.099, -10.736, 10.463], [-4.646, -8.052, 10.458], [-6.196, -5.367, 10.46], [-7.749, -2.683, 10.471], [0.0, -10.739, 10.459], [-1.551, -8.053, 10.459], [-3.099, -5.367, 10.459], [-4.646, -2.681, 10.46], [-6.197, 0.005, 10.46], [3.103, -10.739, 10.459], [1.552, -8.052, 10.47], [-0.001, -5.367, 10.459], [-1.552, -2.682, 10.457], [-3.098, 0.002, 10.464], [-0.001, 0.005, 10.459], [-3.1, -8.951, 12.146], [-4.65, -6.26, 12.139], [-6.194, -3.587, 12.12], [-7.75, -0.886, 12.12], [-0.005, -8.952, 12.121], [-1.549, -6.261, 12.136], [-3.099, -3.579, 12.138], [-4.645, -0.891, 12.14], [-1.552, -11.631, 12.151], [3.109, -8.951, 12.121], [1.551, -6.252, 12.126], [-0.008, -3.588, 12.124], [-1.554, -0.893, 12.146], [1.551, -11.638, 12.145], [-4.647, -11.631, 12.153], [-1.552, -9.845, 12.142], [-3.1, -7.157, 12.14], [-4.65, -4.475, 12.136], [-6.193, -1.784, 12.119], [1.552, -9.85, 12.122], [-0.005, -7.149, 12.121], [-1.549, -4.476, 12.14], [-3.099, -1.786, 12.146], [0.003, -12.528, 12.151], [-4.644, -9.843, 12.147], [-6.191, -7.147, 12.125], [-7.75, -4.484, 12.127], [-0.009, -1.786, 12.121], [3.098, -12.528, 12.154], [-3.099, -12.52, 12.147], [-3.095, -10.732, 13.707], [-4.657, -8.049, 13.667], [-6.199, -5.361, 13.677], [-7.75, -2.684, 13.612], [0.012, -10.727, 13.673], [-1.534, -8.051, 13.667], [-3.099, -5.368, 13.67], [-4.66, -2.686, 13.67], [-6.205, -0.016, 13.673], [3.094, -10.725, 13.674], [1.553, -8.051, 13.612], [0.004, -5.377, 13.676], [-1.539, -2.688, 13.666], [-3.103, -0.005, 13.707], [0.01, -0.015, 13.673], [-0.778, -12.063, 17.133], [-2.752, -7.786, 17.053], [1.168, -16.331, 17.052], [-5.439, -12.033, 17.142], [-7.713, -8.015, 16.603], [-3.145, -16.128, 16.616], [-2.501, -14.438, 20.794], [-3.81, -9.959, 20.922], [-5.494, -5.462, 20.659], [2.103, -14.217, 20.932], [0.805, -9.742, 20.832], [-0.808, -5.278, 20.632], [-0.737, -12.178, 24.533], [-2.286, -7.704, 24.533], [0.813, -16.652, 24.533], [-5.386, -12.178, 24.533], [-6.936, -7.704, 24.533], [-3.836, -16.652, 24.533], [-2.286, -14.415, 28.282], [-3.836, -9.941, 28.282], [-5.386, -5.467, 28.282], [2.363, -14.415, 28.282], [0.813, -9.941, 28.282], [-0.737, -5.467, 28.282]]}, "structure_relaxed_by_DFT": {"cell_angstrom": [[-9.299, 0.0, 0.0], [4.65, -13.422, 0.0], [0.0, 0.0, 33.782]], "elements": ["B", "B", "B", "B", "B", "B", "B", "B", "B", "B", "B", "B", "B", "B", "B", "B", "B", "B", "B", "B", "B", "B", "B", "B", "B", "B", "B", "B", "B", "B", "Nb", "Nb", "Nb", "Nb", "Nb", "Nb", "Nb", "Nb", "Nb", "Nb", "Nb", "Nb", "Nb", "Nb", "Nb", "B", "B", "B", "B", "B", "B", "B", "B", "B", "B", "B", "B", "B", "B", "B", "B", "B", "B", "B", "B", "B", "B", "B", "B", "B", "B", "B", "B", "B", "B", "Nb", "Nb", "Nb", "Nb", "Nb", "Nb", "Nb", "Nb", "Nb", "Nb", "Nb", "Nb", "Nb", "Nb", "Nb", "B", "B", "B", "B", "B", "B", "B", "B", "B", "B", "B", "B", "B", "B", "B", "B", "B", "B", "B", "B", "B", "B", "B", "B", "B", "B", "B", "B", "B", "B", "Nb", "Nb", "Nb", "Nb", "Nb", "Nb", "Nb", "Nb", "Nb", "Nb", "Nb", "Nb", "Nb", "Nb", "Nb", "K", "K", "K", "K", "K", "K", "K", "K", "K", "K", "K", "K", "K", "K", "K", "K", "K", "K", "K", "K", "K", "K", "K", "K"], "positions_angstrom": [[-3.1, -8.948, 5.5], [-4.65, -6.264, 5.5], [-6.2, -3.58, 5.5], [-7.75, -0.895, 5.5], [-0.0, -8.948, 5.5], [-1.55, -6.264, 5.5], [-3.1, -3.58, 5.5], [-4.65, -0.895, 5.5], [-1.55, -11.633, 5.5], [3.1, -8.948, 5.5], [1.55, -6.264, 5.5], [-0.0, -3.58, 5.5], [-1.55, -0.895, 5.5], [1.55, -11.633, 5.5], [-4.65, -11.633, 5.5], [-1.55, -9.843, 5.5], [-3.1, -7.159, 5.5], [-4.65, -4.474, 5.5], [-6.199, -1.79, 5.5], [1.55, -9.843, 5.5], [0.0, -7.159, 5.5], [-1.55, -4.474, 5.5], [-3.1, -1.79, 5.5], [0.0, -12.528, 5.5], [-4.65, -9.843, 5.5], [-6.199, -7.159, 5.5], [1.55, -4.474, 5.5], [0.0, -1.79, 5.5], [3.1, -12.528, 5.5], [-3.1, -12.528, 5.5], [-3.1, -10.738, 7.157], [-4.65, -8.054, 7.157], [-6.199, -5.369, 7.157], [-7.749, -2.685, 7.157], [0.0, -10.738, 7.157], [-1.55, -8.054, 7.157], [-3.1, -5.369, 7.157], [-4.65, -2.685, 7.157], [-6.199, -0.0, 7.157], [3.1, -10.738, 7.157], [1.55, -8.054, 7.157], [0.0, -5.369, 7.157], [-1.55, -2.685, 7.157], [-3.1, -0.0, 7.157], [0.0, -0.0, 7.157], [-3.1, -8.948, 8.788], [-4.65, -6.264, 8.788], [-6.199, -3.579, 8.788], [-7.749, -0.895, 8.788], [0.0, -8.948, 8.788], [-1.55, -6.264, 8.788], [-3.1, -3.579, 8.788], [-4.65, -0.895, 8.788], [-1.55, -11.633, 8.788], [3.1, -8.948, 8.788], [1.55, -6.264, 8.788], [0.0, -3.579, 8.788], [-1.55, -0.895, 8.788], [1.55, -11.633, 8.788], [-4.65, -11.633, 8.788], [-1.55, -9.843, 8.788], [-3.1, -7.158, 8.788], [-4.65, -4.474, 8.788], [-6.199, -1.79, 8.788], [1.55, -9.843, 8.788], [0.0, -7.158, 8.788], [-1.55, -4.474, 8.788], [-3.1, -1.79, 8.788], [0.0, -12.527, 8.788], [-4.65, -9.843, 8.788], [-6.199, -7.158, 8.788], [1.55, -4.474, 8.788], [0.0, -1.79, 8.788], [3.1, -12.527, 8.788], [-3.1, -12.527, 8.788], [-3.1, -10.738, 10.456], [-4.648, -8.053, 10.454], [-6.198, -5.369, 10.454], [-7.75, -2.686, 10.45], [-0.001, -10.739, 10.454], [-1.551, -8.053, 10.454], [-3.1, -5.369, 10.455], [-4.648, -2.685, 10.454], [-6.199, 0.001, 10.454], [3.101, -10.739, 10.454], [1.55, -8.053, 10.45], [-0.001, -5.369, 10.454], [-1.551, -2.685, 10.454], [-3.099, 0.0, 10.455], [-0.001, 0.001, 10.454], [-3.1, -8.951, 12.127], [-4.648, -6.264, 12.128], [-6.197, -3.586, 12.117], [-7.749, -0.893, 12.113], [-0.002, -8.951, 12.112], [-1.551, -6.263, 12.127], [-3.099, -3.58, 12.129], [-4.646, -0.893, 12.124], [-1.55, -11.634, 12.13], [3.103, -8.95, 12.115], [1.55, -6.26, 12.123], [-0.003, -3.585, 12.121], [-1.552, -0.894, 12.127], [1.55, -11.638, 12.126], [-4.649, -11.634, 12.13], [-1.553, -9.845, 12.124], [-3.1, -7.158, 12.128], [-4.648, -4.475, 12.127], [-6.197, -1.787, 12.112], [1.55, -9.845, 12.113], [-0.002, -7.152, 12.117], [-1.551, -4.474, 12.128], [-3.099, -1.787, 12.128], [0.0, -12.526, 12.13], [-4.646, -9.844, 12.126], [-6.196, -7.153, 12.121], [-7.75, -4.479, 12.123], [-0.003, -1.789, 12.116], [3.1, -12.527, 12.131], [-3.1, -12.523, 12.126], [-3.099, -10.736, 13.644], [-4.656, -8.057, 13.625], [-6.198, -5.368, 13.642], [-7.746, -2.684, 13.589], [0.006, -10.726, 13.622], [-1.539, -8.059, 13.616], [-3.1, -5.369, 13.631], [-4.66, -2.68, 13.616], [-6.207, -0.012, 13.622], [3.094, -10.727, 13.623], [1.547, -8.055, 13.589], [-0.002, -5.372, 13.642], [-1.542, -2.682, 13.626], [-3.1, -0.002, 13.644], [0.008, -0.011, 13.622], [-0.784, -12.077, 16.883], [-2.91, -7.648, 16.86], [1.328, -16.487, 16.848], [-5.439, -12.063, 16.872], [-7.535, -7.835, 16.85], [-3.344, -16.284, 16.845], [-2.348, -14.327, 20.898], [-3.932, -9.894, 20.844], [-5.453, -5.424, 20.727], [2.291, -14.29, 20.839], [0.708, -9.851, 20.877], [-0.818, -5.332, 20.713], [-0.74, -12.163, 24.604], [-2.29, -7.689, 24.604], [0.81, -16.637, 24.604], [-5.389, -12.163, 24.604], [-6.939, -7.689, 24.604], [-3.84, -16.637, 24.604], [-2.29, -14.4, 28.353], [-3.84, -9.926, 28.353], [-5.389, -5.452, 28.353], [2.36, -14.4, 28.353], [0.81, -9.926, 28.353], [-0.74, -5.452, 28.353]]}, "work_of_adhesion_is_capped": "The calculated work to part is larger than the metal's own work of cohesion, so the work of adhesion is the latter. The work to part is the interface's, and a margin of under about 0.1 J/m² doesn't settle which would break first.", "run_times": ["search of a film's placings with PET-MAD (159 atoms): 149 s on 16 vCPUs (AMD EPYC).", "r²SCAN+rVV10 relaxation of a slab, 5 runs (24 to 159 atoms): 16 to 584 s each on 16 vCPUs (AMD EPYC, Intel Xeon)."]}